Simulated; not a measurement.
{"formula": "Ca2AlNbO6", "space_group": "P2_1/c", "property": "Seebeck coefficient against doping and temperature", "of": {"carriers": "electrons"}, "method": {"name": "Boltzmann equation at a constant relaxation time, on r²SCAN's bands with spin–orbit coupling", "program": "The DFT code and BoltzTraP2 26.3.1"}, "notes": ["BoltzTraP2 interpolated the bands from 246 k-points that symmetry leaves distinct, and misses further points near the edges by about 1 meV.", "Each mass is that of one parabolic band with as many electrons and the same conductivity or Seebeck coefficient.", "The values without an axis are for grains of all orientations side by side. In so low a symmetry the axes are the conductivity's principal ones, which are found anew at each doping and temperature.", "While one sign of carrier conducts, the coefficient depends on how the relaxation time changes with energy, and not on its length. The second set of values has scattering in proportion to the density of states, which in doped crystals missed measurements by more, nearly always falling short, and sometimes had the wrong sign.", "Doping only moves the Fermi level in the static crystal's bands, which is crude at 10²¹ per cm³. Phonon drag and polarons are left out, and whether the crystal can be so doped or so heated isn't calculated.", "The remaining notes are on the crystal's structure and ground state.", "In a wide-gap oxide of Ti, V, Nb, Ta, Mo or W, the gap in r²SCAN is typically 0 to 15% below the measured edge of absorption, by our tests."], "caution": "Some of these results are doubtful; see the notes after them.", "values": {"net_doping_per_cm3": [1e+18, 1e+19, 1e+20, 1e+21], "seebeck_coefficient_microvolt_per_K": {"300 K": [-619, -423, -245, -124], "600 K": [-763, -565, -370, -193], "900 K": [-818, -620, -422, -230]}, "seebeck_coefficient_with_scattering_by_density_of_states_microvolt_per_K": {"300 K": [-504, -308, -132, -38], "600 K": [-641, -443, -251, -97], "900 K": [-721, -522, -326, -147]}, "seebeck_coefficient_by_axis_microvolt_per_K": {"best conducting": {"300 K": [-612, -416, -236, -111], "600 K": [-749, -551, -356, -205], "900 K": [-831, -632, -435, -241]}, "second": {"300 K": [-626, -431, -255, -135], "600 K": [-778, -580, -385, -180], "900 K": [-806, -608, -410, -219]}, "third": {"300 K": [-620, -424, -247, -126], "600 K": [-764, -566, -370, -191], "900 K": [-817, -618, -421, -228]}}, "conductivity_over_relaxation_time_1e18_per_ohm_m_s": {"300 K": [0.014, 0.13, 1.3, 11], "600 K": [0.011, 0.11, 1.0, 9.5], "900 K": [0.0082, 0.082, 0.82, 7.6]}, "conductivity_over_relaxation_time_by_axis_1e18_per_ohm_m_s": {"best conducting": {"300 K": [0.017, 0.17, 1.6, 12], "600 K": [0.012, 0.12, 1.2, 11], "900 K": [0.0093, 0.093, 0.92, 8.8]}, "second": {"300 K": [0.013, 0.13, 1.2, 12], "600 K": [0.011, 0.11, 1.1, 10], "900 K": [0.0086, 0.086, 0.85, 7.8]}, "third": {"300 K": [0.011, 0.11, 1.1, 9.2], "600 K": [0.0087, 0.087, 0.86, 7.9], "900 K": [0.0068, 0.068, 0.67, 6.3]}}, "fermi_level_above_the_conduction_band_bottom_eV": {"300 K": [-0.11, -0.05, 0.02, 0.11], "600 K": [-0.31, -0.19, -0.06, 0.07], "900 K": [-0.53, -0.35, -0.17, 0.02]}, "conductivity_mass_in_electron_masses": {"300 K": [2.1, 2.1, 2.2, 2.5], "600 K": [2.7, 2.7, 2.7, 3.0], "900 K": [3.4, 3.4, 3.5, 3.7]}, "seebeck_mass_in_electron_masses": {"300 K": [2.6, 2.7, 3.0, 4.7], "600 K": [4.0, 4.1, 4.1, 4.5], "900 K": [4.1, 4.1, 4.1, 4.1]}, "highest_power_factor_over_relaxation_time_1e10_W_per_m_K2_s": {"300 K": 17, "600 K": 35, "900 K": 40}, "doping_at_that_power_factor_per_cm3": {"300 K": 1e+21, "600 K": 1e+21, "900 K": 1e+21}, "seebeck_coefficient_at_that_power_factor_microvolt_per_K": {"300 K": -124, "600 K": -193, "900 K": -230}, "gap_of_these_bands_eV": 4.01}, "structure": {"cell": {"a": 5.36, "b": 5.425, "c": 9.297, "beta": 125.07}, "sites": [["Ca", "4e", 0.2413, 0.0369, 0.749], ["Al", "2a", 0, 0, 0], ["Nb", "2d", 0.5, 0, 0.5], ["O", "4e", 0.1698, 0.2171, 0.4625], ["O", "4e", 0.2449, 0.7085, 0.462], ["O", "4e", 0.3172, 0.0164, 0.245]], "relaxed_in": "r²SCAN", "starting_structure": "a calculated one from the Open Quantum Materials Database"}, "ground_state": {"method": "r²SCAN", "program": "dft", "energy_above_hull_meV_per_atom": 0, "magnetic_order": "none"}, "notes_on_the_results": {"notes": ["The bands have a gap of 4.01 eV, against a gap of 4.03 eV without spin–orbit coupling.", "Within 0.3 eV of their bottom, the conduction bands have minima at Γ (one valley), at Γ (one valley, 0.06 eV higher), at Γ (one valley, 0.16 eV higher) and at the zone-boundary point k = (0.5, 0.5, −0.5) (one valley, 0.17 eV higher). Here k is in the reciprocal axes of the conventional cell. Valleys with a barrier of under 15 meV between them count as one.", "The highest power factor is sought among the dopings of 10¹⁷ to 10²¹ per cm³ that give the coefficient the carriers' own sign, and leave the Fermi level within 0.5 eV of the gap. At 300, 600 and 900 K it is still rising at one of those limits."], "on_the_method": {"known_error": "In our only tests with gaps over 1 eV in r²SCAN, on three oxides and TiCoSb, whose gaps reach 2.2 eV, it fell short of all 14 measured coefficients, typically by a third."}}, "run_times": {"this_property": ["r²SCAN+SOC single point with band energies, 2 runs (20 atoms, 36 k-points): 31 s (bands at 63 k-points) and 1.7 min (bands at 219 k-points) on 16 vCPUs (AMD EPYC).", "BoltzTraP2, band interpolation and Boltzmann transport (20 atoms, 20 bands, 246 irreducible k-points): 8 s on 4 vCPUs (AMD EPYC).", "BoltzTraP2, band interpolation and search for valleys (20 atoms, 20 bands, 246 irreducible k-points): 3 s on 4 vCPUs (AMD EPYC).", "Together these used 36 vCPU-minutes."]}}